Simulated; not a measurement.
{"formula": "Ag2Al2Te3S", "space_group": "C2", "property": "piezoelectric response", "method": {"name": "r²SCAN+rVV10, from the Berry phases and stresses of strained cells, the Born charges and the vibrations at Γ, at 0 K, with the response to a field in r²SCAN", "program": "dft", "known_error": "In our tests of r²SCAN on three crystals like wurtzite, d₃₃ was 2 to 20% from the measured one, and a soft crystal's coefficients, or those whose electrons' and atoms' parts largely cancel, can be much further off."}, "notes": ["The coefficients are the independent ones of one domain, in Voigt's notation, with x along a and y in the plane of a and b. e is for a held strain, and d for a free crystal.", "The values leave out spin–orbit coupling.", "The remaining notes are on the crystal's structure and ground state.", "r²SCAN+rVV10 puts Cu's and Ag's filled d levels too high, so such a compound's gap is typically 0.6 to 1.1 eV too narrow, and can close."], "caution": "Some of these results are doubtful; see the notes after them.", "structure": {"cell": {"a": 12.931, "b": 6.252, "c": 6.12, "beta": 116.75}, "sites": [["Ag", "4c", 0.1121, 0, 0.8313], ["Al", "4c", 0.1183, 0.4647, 0.3849], ["Te", "2a", 0, 0.7032, 0], ["Te", "4c", 0.2476, 0.2207, 0.2635], ["S", "2b", 0, 0.2751, 0.5]], "relaxed_in": "r²SCAN+rVV10", "starting_structure": "a calculated one, made by putting other elements into a structure from the Materials Project or the Crystallography Open Database and relaxing it with the learned potential PET-OMat"}, "values": {"largest_longitudinal_e_C_per_m2": 0.21, "largest_longitudinal_d_pC_per_N": 4.7, "largest_shear_d_pC_per_N": 10.5, "size_of_hydrostatic_d_pC_per_N": 1.6, "largest_longitudinal_g_mV_m_per_N": 55.5, "largest_thickness_coupling_k2_percent": 0.7, "largest_shear_thickness_coupling_k2_percent": 2.1, "largest_clamped_film_e31f_C_per_m2": 0.25, "largest_harvesting_figure_GPa": 0.8, "e_C_per_m2": {"e14": -0.06, "e16": -0.1, "e21": -0.13, "e22": 0.03, "e23": 0.26, "e25": 0.09, "e34": 0.13, "e36": 0.1}, "d_pC_per_N": {"d14": -2.9, "d16": -3.9, "d21": -3.6, "d22": -1.5, "d23": 6.7, "d25": 2.4, "d34": 6.1, "d36": 4.0}, "elastic_constants_GPa": {"C11": 77.8, "C12": 46.2, "C13": 36.0, "C22": 71.6, "C23": 45.0, "C33": 66.9, "C44": 21.5, "C55": 14.9, "C66": 26.6, "C15": -8.8, "C25": 1.9, "C35": 3.2, "C46": -0.8}}, "ground_state": {"method": "r²SCAN+rVV10", "program": "dft", "energy_above_hull_meV_per_atom": 37, "magnetic_order": "none"}, "notes_on_the_results": {"notes": ["The longitudinal e is largest in size along (x, y, z) = (0.12, 0.60, 0.79), at +0.21 C/m². Of that, −0.54 comes from the electrons with the atoms held, and +0.75 from the atoms' shifts.", "A plate's most nearly longitudinal thickness vibration has a coupling k² of up to 0.7%, with the plate's normal along (x, y, z) = (0.10, 0.58, 0.81). Along it, the static permittivity with the cell held is 9.4, and the stiffness against stretching is 78 GPa. A shear thickness vibration's k² is up to 2.1%, with the normal along (x, y, z) = (−0.43, 0.69, 0.58). Its motion is along (x, y, z) = (0.85, 0.24, 0.47), with an e of 0.20 C/m² in size and a stiffness at zero field of 22.9 GPa. The static permittivity along that normal is 9.3.", "In a film that its substrate holds in the plane, the transverse coefficient e₃₁,f, which is the charge on its faces for a stretch in the plane, is up to 0.25 C/m² in size, with the film's normal along b. With that normal, e₃₁,f is +0.25 C/m² for a stretch along (x, y, z) = (0.21, 0.00, 0.98), against −0.17 for one across that. Of the +0.25, −0.50 comes from the electrons with the atoms held, and +0.75 from the atoms' shifts. The harvesting figure e₃₁,f²/ε is up to 0.8 GPa, with the normal along b, where the film's relative permittivity is 9.3.", "In size, the largest longitudinal d is 4.7 pC/N, along (x, y, z) = (0.07, 0.55, 0.83). The largest voltage coefficient g of a plate with electrodes on its faces, which is d over the free crystal's permittivity, both along its normal, is 55.5 mV m/N, along (x, y, z) = (0.07, 0.55, 0.83). The largest shear coefficient of any cut is 10.5 pC/N in size, with the field along b, and the shear in the plane normal to the field. The hydrostatic coefficient, which is the polarisation that an equal pressure on all sides gives, is 1.6 pC/N in size. For a field along the polar axis, in whichever sense gives the larger result, the least of the three principal strain coefficients is −3.7 pC/N.", "The electrons' and the atoms' parts largely cancel, so e and the figures that follow from it are rough."]}, "run_times": {"this_property": ["r²SCAN+rVV10 finite-difference Γ-point phonons with their ground state (8 atoms, 72 k-points): 88 s on 16 vCPUs (AMD EPYC).", "r²SCAN DFPT permittivity and Born charges with their ground state (8 atoms, 72 k-points, further k-points of its own for the field's response): 35 s on 16 vCPUs (AMD EPYC).", "r²SCAN+rVV10 single point with Berry-phase polarisation, 5 runs (8 atoms, 6×6×6 k-mesh): 1.7 to 1.8 min each on 4 vCPUs (AMD EPYC), summing to 8.7 min.", "r²SCAN+rVV10 single point with Berry-phase polarisation, 4 runs (8 atoms, 6×6×6 k-mesh): 44 to 68 s each on 16 vCPUs (AMD EPYC), summing to 3.8 min.", "Together these used 2.1 vCPU-hours."]}}